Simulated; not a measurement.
{"what": "Modifying a surface, as before an etch: added HCl, on Si₀.₅Ge₀.₅(100)-(2×1), with one H on each dimer atom", "coverage": "1 HCl molecule in the cell, which is 0.8 per nm², or 1/8 for each (1×1) cell of the unreconstructed face", "series": "The coverage changes, through 1, 2, 3, 4 and 6 in the cell.", "method": "Plane-wave PAW DFT in our DFT code, with a smooth cutoff centred on 570 eV, a Γ-centred 3×3 mesh, a dipole correction, and Gaussian smearing of 0.02 eV, extrapolated to zero. Slabs and gases were relaxed in r²SCAN+rVV10. RPBE, rev-vdW-DF2 and HSE06 are single points on the r²SCAN+rVV10 structures and lattice, and of those only rev-vdW-DF2 has dispersion. The cell keeps the untreated lattice, so a modified layer can be strained. Energies have no zero-point, thermal or spin–orbit terms, and none is a barrier. Each slab's energy had a search for lower electronic states, spin-polarised ones included (a lighter one in HSE06). Each gas is the lowest of a few shapes, in each functional's own lowest spin, which needn't be the measured ground state.", "starting_surface": "Ge₂₈H₂₄Si₂₈, over 122.5 Å². The slab was cut from the bulk crystal, with 7 atomic layers and an H-capped back. The lowest 2 layers and their H are held. The alloy is one random arrangement, with each layer half Ge and every dimer Si–Ge, whereas Ge gathers at a real face.", "search": "Basin hopping with short anneals, on the learned potentials PET-MAD-XS and PET-MAD-S (1.6), which have no spin, tried 4,353 structures, with the added atoms on the surface, in its bonds and beneath it. The lowest structures with other added elements were also tried here, first on a learned potential. The surface's own atoms could move, but none was added or lost. A structure didn't count if a molecule had come off (but for a hydride that hydrogen bonds hold), if two like added atoms had bonded, if one lay among the held atoms, or if it stood over 6 Å above the starting top. In a rebuilt layer Si and Ge could change places, so its mean, and its step from a plain overlayer, can include that gain. DFT calculated 15 of them and relaxed 14, with PET-MAD-S choosing the optimiser's steps. The lowest in this cell needn't be the real surface's form, nor one that it can reach.", "known_errors": "This kind's check against measurements passed for structures, and missed for energies and levels. In r²SCAN+rVV10, 25 bond lengths of adatoms on metals, Si and Ge were off by a mean 1.3% (0.03 Å), and the commonest site was right in all 30 layers, though for I on Ni(100) the lowest structure was a rebuilt one, and not the measured overlayer. It overbound H, O, Cl and I on metals by a mean 12% of the bond to the free atom (0.41 eV in 14 cases, against a mark of 8%), and by 28% in the four with a halogen. On those 14, rev-vdW-DF2 erred by 12% and RPBE by 5%. They take the lowest calculated coverage, which can be below the measured one. In r²SCAN+rVV10, eight changes of a work function, ionisation energy or electron affinity were off by a mean 38% (0.51 eV, against a mark of 25%), and 11 of 12 measured signs were right. The largest error was 87% (2.6 eV), for O on diamond, where the search found a rebuilt layer that the real surface needn't have. No binding energy was checked on a semiconductor. Against nine measured enthalpies of reactions among main-group gases, the bare electronic energies were off by a mean 2% (0.16 eV) in r²SCAN+rVV10, 8% in RPBE, 5% in rev-vdW-DF2 and 2% in HSE06. Against four of tungsten's fluorides, which also lack spin–orbit coupling, r²SCAN+rVV10 overbound by a mean 7% (0.9 eV). Removal energies haven't been checked against measurements, and aren't etch rates. They can jump by several eV between coverages, with how well the hole heals. Of about 1,600 whose remaining atoms another calculation also reached, a fifth were over 10% lower with the rest in its lowest known form. RPBE's removal energies can be far below the others'. In one test each on Si, TiN and HfO₂, relaxing the slabs in RPBE at its own volume raised them by 1, 5 and 19% (up to 0.65 eV), which closed under a fifth of that difference. A second search, twice as hard and from another seed, ended over 0.05 eV a cell above or below the first in 3 of 78 plain overlayers, and in 33 of 76 rebuilt layers. Those 33 differed by a median 3% of the mean reaction energy (0.04 eV), and four by over 10%. On the same structures and one k-point, VASP differed from our DFT code by a mean 0.7% in both 173 reaction energies (0.01 eV) and 100 removal energies (0.03 eV). Lower structures can still have been missed. A rebuilt layer's shift of levels depends on the structure that its search ended in, which all the methods share. In 76 such layers a second search moved it by a mean 22% (0.24 eV) in r²SCAN+rVV10, and by up to 2 eV, with a change of sign. It moved 78 plain overlayers' shifts by a mean 4%, and seven of those by 0.05 to 0.5 eV.", "lowest_structure_in_r²SCAN+rVV10": "Back bonds broken in the cell: 1. Added atoms that lie beneath a neighbour: 0. Still whole: 0 of the 1 HCl.", "reaction_energies_eV (negative is downhill)": [{"reaction": "HCl(g) → HCl(surface, split or whole)", "mean_from_the_starting_surface": {"r²SCAN+rVV10": -0.99, "RPBE": -0.49, "rev-vdW-DF2": -0.92, "HSE06": -0.7}, "methods_on_its_sign": "they agree"}], "taking_off_an_atom": {"about": "The energy to take one atom of the surface into the gas, alone or with ligands from within 5 Å. PET-MAD-S ranked up to 12 unlike atoms that have enough within that reach, mostly with only their own and the nearest others, and DFT relaxed what the easiest of those left behind. That had no further search, so each value is an upper bound on its reaction's energy in this cell. A lone atom was taken from a modified site. Bonds and moves are net changes, since a like atom can drop into the hole. Only these products were tried.", "from_this_surface": [{"leaves_as": "SiH₂(g)", "its_unpaired_electrons_in_r²SCAN+rVV10": 0, "energy_eV": {"r²SCAN+rVV10": 4.26, "RPBE": 3.08, "rev-vdW-DF2": 3.63, "HSE06": 3.99}, "methods_on_the_sign": "they agree", "bonds_cut": {"Si–Si": 3, "Ge–Si": 1, "Ge–H": 2}, "net_bonds_gained_by_the_rest": {"Ge–Si": 3, "Ge–Ge": -1}, "its_ligands": "It had none of its 2 ligands, and took 2 from other atoms.", "atoms_tried": 10, "largest_move_of_the_rest_Å": 2.05}], "from_the_starting_surface": [{"leaves_as": "SiH(g)", "its_unpaired_electrons_in_r²SCAN+rVV10": 1, "energy_eV": {"r²SCAN+rVV10": 6.18, "RPBE": 5.19, "rev-vdW-DF2": 5.57, "HSE06": 5.98}, "methods_on_the_sign": "they agree", "bonds_cut": {"Ge–Si": 2, "Si–Si": 1, "Si–H": 1, "Ge–H": 1}, "net_bonds_gained_by_the_rest": {"Si–H": 1}, "its_ligands": "It had 1 of its 1 ligand, but by the net change it left 1 of those behind, and took 1 from other atoms.", "atoms_tried": 10, "largest_move_of_the_rest_Å": 1.93}, {"leaves_as": "GeH(g)", "its_unpaired_electrons_in_r²SCAN+rVV10": 1, "energy_eV": {"r²SCAN+rVV10": 5.93, "RPBE": 4.78, "rev-vdW-DF2": 5.34, "HSE06": 5.79}, "methods_on_the_sign": "they agree", "bonds_cut": {"Ge–Ge": 2, "Ge–Si": 1}, "its_ligands": "It had 1 of its 1 ligand already.", "atoms_tried": 10, "largest_move_of_the_rest_Å": 1.14, "with_the_rest_in_its_lowest_known_form": {"about": "Another calculation reached a lower structure of the remaining atoms, from another starting surface on the same held atoms. Getting there from this one may take several hops, which weren't calculated.", "energy_eV": {"r²SCAN+rVV10": 5.74, "RPBE": 4.57, "rev-vdW-DF2": 5.11, "HSE06": 5.59}}}]}, "the_modified_layer": {"about": "All in r²SCAN+rVV10, as means over each group. For the surface's own atoms, two numbers are the values before and after the modification. Bonds are judged by distance. A back bond joins two of the starting surface's atoms, other than H and terminal groups, and counts as broken once it's 25% longer or another atom has gone into it. ICOHP (more negative for a stronger covalent bond, and not a bond energy) and the bond order ICOBI come from our DFT code's own, still provisional projection, and compare only between bonds of the same elements. Bader's charges are left out where their basins are in doubt. Löwdin's depend on the projection, and show only trends. The starting surface already has atoms like the added ones, so which count as added, here and in the structure, goes only by matching their places, and differs from the net change. That also counts any contact that has only slipped across our limit for a bond, with hardly a move.", "added_atoms": [{"atoms": "1 Cl, bonded to 1 Si", "height_over_those_Å": 1.93, "Bader_charge_e": -0.79, "Löwdin_charge_e": -0.24, "Cl–Si": {"length_Å": 2.082, "ICOHP_eV": -6.94, "ICOBI": 0.88}}, {"atoms": "1 H, bonded to 1 Si", "height_over_those_Å": 0.58, "Bader_charge_e": -0.67, "Löwdin_charge_e": -0.06, "H–Si": {"length_Å": 1.494, "ICOHP_eV": -5.99, "ICOBI": 0.94}}], "net_change_in_the_count_of_H_atoms, by_their_bonds_to_atoms_other_than_H": {"H on Ge": 1}, "lowest_and_highest_added_atom_over_the_starting_top_Å": [-0.84, 0.4], "mean_distance_to_the_nearest_like_added_atom_Å": {"H": 11.07, "Cl": 11.07}, "the_surface's_atoms": [{"atoms": "1 Si, bonded to 1 Cl of the added atoms", "rise_Å": -0.04, "Bader_charge_e": [0.86, 0.82], "change_of_Löwdin_charge_e": 0.21, "back_bonds_an_atom": {"before": 3.0, "kept": 3.0}, "kept_back_bonds": {"to": "Ge, Si", "length_Å": [2.394, 2.399], "ICOHP_eV": [-5.34, -5.3], "ICOBI": [0.924, 0.887]}}, {"atoms": "1 Si, bonded to 1 H of the added atoms", "rise_Å": 0.11, "Bader_charge_e": [0.76, 1.39], "change_of_Löwdin_charge_e": 0.1, "back_bonds_an_atom": {"before": 3.0, "kept": 2.0, "broken": 1.0}, "kept_back_bonds": {"to": "Si", "length_Å": [2.356, 2.353], "ICOHP_eV": [-5.54, -5.53], "ICOBI": [0.94, 0.948]}}], "broken_back_bonds_in_the_cell": 1}, "levels_eV": {"about": "The edges are the highest filled and lowest empty levels on the mesh, from the vacuum over the top face. The whole slab's are often states of its untreated back. They are a thin slab's, which may be surface states, and aren't the bulk's ionisation energy or electron affinity.", "edges": {"r²SCAN+rVV10": {"before": {"whole_slab": [-5.04, -3.58]}, "after": {"whole_slab": [-5.25, -3.75]}}, "HSE06": {"before": {"whole_slab": [-5.24, -3.4]}, "after": {"whole_slab": [-5.47, -3.58]}}}, "rise_of_the_vacuum_level_over_the_held_atoms'_potential": {"r²SCAN+rVV10": 0.19, "RPBE": 0.18, "rev-vdW-DF2": 0.18, "HSE06": 0.2}}, "other_structures": {"others_that_r²SCAN+rVV10_relaxed_to_within_0.01_to_0.2_eV_a_cell": 6, "some_with_other_sites_or_bonds (which needn't be the next lowest)": [{"r²SCAN+rVV10_energy_above_this_one_eV_a_cell": 0.06, "added_atoms": "1 Cl bonded to 1 Si; 1 H bonded to 1 Ge. Broken bonds of the surface's own: 1."}]}, "structure": {"about": "Relaxed in r²SCAN+rVV10, in Cartesian Å, and without its 56 deepest atoms.", "cell": [[11.067, 0.0, 0.0], [0.0, 11.067, 0.0], [0.0, 0.0, 30.0]], "added": ["Cl 5.51 10.94 13.00", "H 10.03 1.10 11.76"], "others": ["H 2.87 2.50 12.60", "H 8.18 2.98 12.59", "H 8.36 8.15 12.55", "H 10.85 5.66 12.53", "H 5.73 5.48 12.50", "H 2.24 8.96 12.42", "H 0.63 10.54 12.32", "H 3.92 7.26 11.83", "Ge 2.90 8.25 11.25", "Si 10.99 0.11 11.18", "Ge 7.78 3.33 11.15", "Ge 3.25 2.19 11.14", "Si 10.53 6.06 11.14", "Ge 8.79 7.79 11.12", "Si 6.06 5.08 11.10", "Si 4.99 0.46 11.07", "Ge 4.22 4.08 9.94", "Ge 1.32 6.95 9.93", "Si 9.74 9.64 9.92", "Ge 6.84 1.44 9.91", "Ge 9.64 4.25 9.85", "Si 6.99 6.84 9.84", "Si 1.42 1.33 9.83", "Si 4.12 9.73 9.83"]}, "beyond_DFT": {"method": "The RPA is exact exchange and the random-phase approximation's correlation on PBEsol's orbitals, in our DFT code, as single points without spin on the r²SCAN+rVV10 structures, and rSE adds renormalised single excitations. The slabs have one shifted k-point, or 2×2 where that needed a large correction, and 10 Å or more of vacuum, and the response a cutoff of 200 eV, with our DFT code's own corrections for the mesh and that cutoff. A 2×2 mesh moved three such energies by at most 2%, and six with large corrections by 1 to 22% (about 0.02 eV at most). 400 eV moved three on Si(100) by about 1%. These values haven't been checked against measurements.", "k_mesh": "1×1", "reaction": "HCl(g) → HCl(surface, split or whole)", "mean_from_the_starting_surface_eV": {"RPA": -0.83, "RPA+rSE": -1.02}}, "run_times": ["r²SCAN+rVV10 relaxation of the starting surface in our DFT code, with other functionals' single points (80 atoms): 508 s on 16 vCPUs (AMD EPYC).", "r²SCAN+rVV10 relaxations of a gas in our DFT code, with other functionals' single points, 4 runs (2 to 3 atoms): 274 to 682 s each on 8 vCPUs (AMD EPYC).", "relaxations with the treatment undone, on the learned potential PET-MAD-S (1.6): 20 s on 16 vCPUs (Intel Xeon 6975P-C).", "r²SCAN+rVV10 relaxations of the surfaces that products leave behind, in our DFT code, with other functionals' single points, 4 runs (78 to 79 atoms): 953 to 5,459 s each on 16 vCPUs (AMD EPYC, Intel Xeon).", "HSE06 single points in our DFT code, from r²SCAN+rVV10's states, 2 runs (80 to 82 atoms): 63 to 94 s each on one H200.", "HSE06 single points in our DFT code, from r²SCAN+rVV10's states, 2 runs (78 to 79 atoms): 51 to 52 s each on one H100.", "basin hopping on the learned potentials PET-MAD-XS and PET-MAD-S (1.6), 2 runs (82 atoms): 586 to 948 s each on 16 vCPUs (AMD EPYC).", "r²SCAN+rVV10 relaxations of a coverage's candidates in our DFT code, with other functionals' single points (82 atoms): 1,838 s on 16 vCPUs (AMD EPYC).", "relaxations with a learned potential, and not DFT (82 atoms): 1 s on one shared H100.", "the RPA on PBEsol's orbitals, in our DFT code, 2 runs (2 to 82 atoms): 12 to 56 s each on one H100.", "the RPA on PBEsol's orbitals, in our DFT code (80 atoms): 56 s on one H200."]}